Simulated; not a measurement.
{"property": "how strain changes a hop's barrier", "host": "θ-Al2O3", "formula": "Al2O3", "defect": "F on a site of O paired with a vacancy of O", "symbol": "F_O–v_O", "method": "Plane-wave PAW DFT, in a supercell of 190 sites with one k-point away from Γ, Gaussian smearing of 0.01 eV and no symmetry, at 0 K and without vibrations, dispersion or spin–orbit coupling. The starts are the lowest form and the highest saddle of the lowest path for long-range travel that a search with elastic bands had found in r²SCAN, without strain and with an older build. That path keeps the vacancy within 4.3 Å of the guest. r²SCAN relaxed the atoms to 0.005 eV/Å without strain, and to 0.01 at each strain of the series. The saddle, to twice those forces, came from a minimum-mode search that tested its curvature and order once but not its ends, and was mostly followed by relaxations across that mode and our own Newton steps along it. HSE06 and PBEsol each moved the atoms again, without strain. Each method has its own lattice and elastic constants, and its cutoff's middle is 570 eV in r²SCAN, 510 eV in HSE06 and 510 eV in PBEsol. Each relaxed cell was searched for lower electronic states. A strained one starts from the unstrained structure and magnetic order, so another form may come lower under strain. Dipoles come from the stress less the perfect supercell's, averaged over the defect's own symmetry. Charged formation energies have Kumagai and Oba's correction, with r²SCAN's static permittivity and its slope in the strain. Their dipoles take the band edge's own slope, in place of the program's estimated offset. A barrier is a plain difference of energies.", "known_error": "This kind missed its check against measurements. The main methods missed five measured migration volumes, all small, by 93% of their mean size on average. Only one was in a host with a gap, germanium, where r²SCAN has the right sign but over twice the size. No saddle's anisotropy was checked. A migration volume can depend on the supercell's size, mostly in oxides and Ge. In r²SCAN a larger supercell changed 13 of 77 migration volumes by over 10% and 0.5 Å³, with a median of 19% among those. Ten of them were among the 32 in oxides, and two among the five in Ge.", "definitions": "Strain and stress are positive in tension. The conventional cell's a lies along x and its b in the plane of x and y, and tensors are listed as xx, yy, zz, yz, xz and xy. The elastic dipole is minus the formation energy's slope in the strain, with the atoms' chemical potentials fixed. The relaxation volume is that energy's slope in the pressure, where 1 Å³ is 6.24 meV/GPa. It's the crystal's change of volume at a fixed number of sites. An atom's listed neighbours are only its nearest, and may leave out bonds that are over about a tenth longer. So these volumes and the series leave out the new site that a vacancy's atom may take elsewhere, which its formation volume and enthalpy would include. A charged defect's values depend on where its electrons go, and have the Fermi level tied to the valence band's top unless they name the conduction band. Where a strain splits either edge, dipoles and slopes take its mean. The barrier is the saddle's energy over the lowest form's, which needn't lie beside it, and leaves out the defect's formation. The migration dipole is the saddle's less the mean over the lowest form's orientations, and a positive migration volume means that pressure raises the barrier. Under biaxial strain the crystal is a film on the named plane with a free face, and under uniaxial stress a bar along the named direction with free sides, both by linear elasticity.", "notes": ["This charge needn't be the stable one at a given Fermi level.", "The series changes the barrier by more than the margin at which the search met another saddle on this path and another form. No such rival was strained, so at the larger strains this needn't be the barrier to travel.", "Without strain, one such path runs only along one line, or any equivalent one, and the search found none as low that spreads further.", "In r²SCAN the program doubted the state or energy of the saddle (replaced_spins).", "In r²SCAN the search for lower electronic states lowered the saddle by 0.34 eV, and the values are for that lower state."], "host_crystal": {"space_group": "C2/m", "a_b_c_Å": {"r²SCAN": [11.809, 2.91, 5.621], "HSE06": [11.802, 2.908, 5.615], "PBEsol": [11.814, 2.919, 5.635]}, "β_in_r²SCAN_degrees": 104.1, "volume_per_atom_Å3": {"r²SCAN": 9.37, "HSE06": 9.35, "PBEsol": 9.42}, "bulk_modulus_GPa": {"r²SCAN": 203, "HSE06": 203, "PBEsol": 190}, "elastic_constants_in_r²SCAN_GPa": {"C11": 298, "C12": 123, "C13": 147, "C15": -30, "C22": 428, "C23": 71, "C25": 16, "C33": 444, "C35": 17, "C44": 83, "C46": 23, "C55": 113, "C66": 133}, "band_gap_eV": {"r²SCAN": 5.57, "HSE06": 6.6, "PBEsol": 4.55}, "gap_under_pressure_meV_per_GPa": {"r²SCAN": 44.9, "HSE06": 45.4, "PBEsol": 44.9}}, "lowest_form": {"charge": 1, "net_spin_μB": 0, "structure_in_r²SCAN": {"point_group_within_0.1_Å": "1", "in_words": "One F has 3 Al at 1.90 to 2.06 Å, and lies on a site of O, which in the perfect crystal has 3 neighbours at a mean 1.83 Å. A site of O, which in the perfect crystal has 3 neighbours at a mean 1.79 Å, is empty, with 2 Al at 1.52 to 1.64 Å and 1 Al at 1.99 Å from its middle.", "nearest_atoms_Å": ["F 0.67 -0.73 0.97", "Al 0.16 -0.53 -0.85", "Al 0.25 2.06 -0.68", "Al -2.62 0.74 -1.33", "Al 0.32 -2.27 2.26", "Al 0.33 0.83 2.27"]}, "Bader_charges_and_volumes_in_r²SCAN": "F -0.95 e and 12.1 Å³; the perfect host's Al +2.59 e and 3.3 Å³; the perfect host's O -1.73 e and 13.4 Å³", "elastic_dipole_eV": {"r²SCAN": [0.1, -4.6, 1.2, 0.0, 1.5, 0.0], "HSE06": [0.5, -4.4, 1.1, 0.0, 1.6, 0.0], "PBEsol": [-0.1, -3.9, 0.9, 0.0, 1.5, 0.0]}, "relaxation_volume_Å3": {"r²SCAN": -0.8, "HSE06": -0.6, "PBEsol": -0.8}, "relaxation_volume_with_the_Fermi_level_at_the_conduction_band_Å3": {"r²SCAN": 6.4, "HSE06": 6.7, "PBEsol": 6.4}}, "saddle": {"charge": 1, "net_spin_μB": 0, "structure_in_r²SCAN": {"point_group_within_0.1_Å": "m", "in_words": "One F has 1 Al at 1.81 Å and 2 Al at 2.00 to 2.01 Å, and lies 0.22 Å from a site of O, which in the perfect crystal has 3 neighbours at a mean 1.83 Å. One O lies between the sites, with 3 Al at 1.80 to 1.90 Å. A site of O, which in the perfect crystal has 3 neighbours at a mean 1.83 Å, is empty, with 1 Al at 1.62 Å and 2 Al at 1.95 to 1.98 Å from its middle. A second has the same distances. The largest moments, in μB, are -0.23 on Al, 0.23 on Al, -0.19 on Al and 0.19 on Al.", "nearest_atoms_Å": ["F -1.89 0.00 0.79", "O 0.41 0.00 0.01", "Al 1.09 1.34 1.17", "Al 1.09 -1.34 1.17", "Al 1.09 0.00 -1.65", "Al -2.03 0.00 -1.02", "Al 1.08 3.02 -1.57", "Al 1.08 -3.02 -1.57", "Al -2.04 -1.55 2.05", "Al -2.04 1.55 2.05"]}, "Bader_charges_and_volumes_in_r²SCAN": "F -0.95 e and 11.1 Å³; O -1.83 e and 15.1 Å³", "elastic_dipole_eV": {"r²SCAN": [1.4, 4.9, 3.0, 0.0, -1.6, 0.0], "HSE06": [1.7, 5.3, 3.2, 0.0, -1.3, 0.0], "PBEsol": [0.8, 5.0, 5.4, 0.0, -2.1, 0.0]}, "relaxation_volume_Å3": {"r²SCAN": 2.3, "HSE06": 2.5, "PBEsol": 2.6}, "relaxation_volume_with_the_Fermi_level_at_the_conduction_band_Å3": {"r²SCAN": 9.5, "HSE06": 9.8, "PBEsol": 9.8}}, "hop": {"largest_moves_between_its_ends": "O by (0.0, 2.9, 0.0) Å", "barrier_eV": {"r²SCAN": 3.47, "HSE06": 3.6, "PBEsol": 3.32}, "migration_dipole_eV": {"r²SCAN": [1.3, 9.5, 1.8, 0.0, -3.1, 0.0], "HSE06": [1.2, 9.7, 2.1, 0.0, -2.9, 0.0], "PBEsol": [0.9, 8.9, 4.5, 0.0, -3.6, 0.0]}, "migration_volume_Å3": {"r²SCAN": 3.1, "HSE06": 3.1, "PBEsol": 3.4}, "slopes_of_the_barrier": {"meV_per_%_of_biaxial_strain": {"(0 0 1)": {"r²SCAN": -93, "HSE06": -93, "PBEsol": -64}}, "meV_per_%_of_strain_under_uniaxial_stress": {"[1 0 0]": {"r²SCAN": 26, "HSE06": 28, "PBEsol": 41}}}, "classical_rates_with_an_assumed_prefactor_of_1e13_per_s": {"at_400_°C": {"log10_of_hops_per_s": {"r²SCAN": -13.0, "HSE06": -14.0, "PBEsol": -11.8}, "factor_at_1_GPa_of_pressure": {"r²SCAN": 0.72, "HSE06": 0.72, "PBEsol": 0.7}, "range_of_the_methods_in_decades": 2.2}}}, "agreement_of_the_methods": "Each of the defect's volumes and slopes has 3 methods. Of the 7 that aren't close to zero, they agree on every sign, and their range is a median 12% of the largest size.", "series_in_r²SCAN": {"hydrostatic_pressure": {"volume_change_%": [-1.5, 0.0, 1.5], "pressure_GPa": [3.14, 0.0, -2.97], "lowest_form": {"mean_distance_from_F_to_its_3_nearest_Al_Å": [1.992, 2.002, 2.012], "mean_distance_from_an_empty_site_of_O_to_its_neighbours_Å": [1.696, 1.715, 1.734]}, "saddle": {"mean_distance_from_F_to_its_3_nearest_Al_Å": [1.923, 1.941, 1.958], "mean_distance_from_an_empty_site_of_O_to_its_neighbours_less_any_that_has_left_its_site_Å": [1.838, 1.85, 1.862]}, "barrier_eV": [3.531, 3.475, 3.416]}, "biaxial_strain_on_(0 0 1)": {"strain_%": [-2.0, -1.0, 0.0, 1.0, 2.0], "stress_GPa": [-8.51, -4.3, 0.0, 4.27, 8.45], "volume_change_per_unit_strain": 1.5, "lowest_form": {"mean_distance_from_F_to_its_3_nearest_Al_Å": [1.991, 1.997, 2.002, 2.008, 2.013], "mean_distance_from_an_empty_site_of_O_to_its_neighbours_Å": [1.672, 1.693, 1.715, 1.738, 1.764]}, "saddle": {"mean_distance_from_F_to_its_3_nearest_Al_Å": [1.893, 1.913, 1.941, 1.959, 1.973], "mean_distance_from_an_empty_site_of_O_to_its_neighbours_less_any_that_has_left_its_site_Å": [1.845, 1.846, 1.85, 1.855, 1.86]}, "barrier_eV": [3.567, 3.548, 3.475, 3.372, 3.258]}, "uniaxial_stress_along_[1 0 0]": {"strain_%": [-1.0, 0.0, 1.0], "stress_GPa": [-2.09, 0.0, 2.14], "volume_change_per_unit_strain": 0.45, "lowest_form": {"mean_distance_from_F_to_its_3_nearest_Al_Å": [2.007, 2.002, 1.998], "mean_distance_from_an_empty_site_of_O_to_its_neighbours_Å": [1.7, 1.715, 1.731]}, "saddle": {"mean_distance_from_F_to_its_3_nearest_Al_Å": [1.927, 1.941, 1.946], "mean_distance_from_an_empty_site_of_O_to_its_neighbours_less_any_that_has_left_its_site_Å": [1.855, 1.85, 1.846]}, "barrier_eV": [3.438, 3.475, 3.497]}}, "run_times": ["r²SCAN relaxation and search for lower states of the perfect supercell, in the DFT code (190 atoms): 121 s on 8 vCPUs (AMD EPYC).", "r²SCAN relaxation and search for lower states, in the DFT code (189 atoms): 153 s on 8 vCPUs (AMD EPYC).", "r²SCAN relaxations and searches for lower states under strain of the perfect supercell, in the DFT code, 3 runs (190 atoms): 175 to 450 s each on 8 vCPUs (AMD EPYC).", "r²SCAN relaxations and searches for lower states under strain, in the DFT code (189 atoms): 1,016 s on 8 vCPUs (AMD EPYC).", "r²SCAN saddle search and search for lower states, in the DFT code (189 atoms): 1,112 s on 8 vCPUs (AMD EPYC).", "r²SCAN saddle searches and searches for lower states under strain, in the DFT code (189 atoms): 2,033 s on 8 vCPUs (AMD EPYC).", "HSE06 relaxation and search for lower states of the perfect supercell, in the DFT code (190 atoms): 25 s on one H200.", "HSE06 relaxation and search for lower states, in the DFT code (189 atoms): 29 s on one H200.", "HSE06 saddle search and search for lower states, in the DFT code (189 atoms): 27 s on one H200.", "PBEsol relaxation and search for lower states of the perfect supercell, in the DFT code (190 atoms): 55 s on 8 vCPUs (AMD EPYC).", "PBEsol relaxation and search for lower states, in the DFT code (189 atoms): 101 s on 8 vCPUs (AMD EPYC).", "PBEsol saddle search and search for lower states, in the DFT code (189 atoms): 239 s on 8 vCPUs (AMD EPYC)."]}